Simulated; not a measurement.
{"formula": "TiIr", "space_group": "P4/mmm", "property": "surface energy and work function", "of": {"face": "(1 0 0)", "terminations": ["Ti, with Ir at 1.46 Å beneath it as cut", "Ir, with Ti at 1.46 Å beneath it as cut"]}, "method": {"name": "r²SCAN on a slab", "program": "dft", "known_error": "In our r²SCAN tests, work functions were 0.2 eV too low on average and up to 0.7 (37 faces of 16 crystals), and five elements' mean surface energies within 21% of measurement; compounds' are untested."}, "notes": ["The surface stress is rough: in our test on one face of a metal, it went from 0.8 to 1.9 N/m with the mesh and the thickness.", "The cut breaks 39.4 Ti–Ir (2.70 Å), 9.8 Ir–Ir (2.93 Å) and 9.8 Ti–Ti (2.93 Å) bonds per nm², for the two new faces together.", "The slab's two sides differ, so its energy and stress are their means, and any pair of numbers is in the order of the terminations.", "The slab is bare and stoichiometric. A learned potential (PET-OMat) chose its cut and starting positions, from which r²SCAN relaxed it, with its middle held. A reconstruction may have been missed, and no other thickness was tried.", "The values leave out spin–orbit coupling.", "The remaining notes are on the crystal's structure and ground state.", "A real form can lie above another if it is made at high pressure or temperature. DFT can also misrank two forms, as r²SCAN puts rutile above anatase, and hcp Co above bcc."], "structure": {"cell": {"a": 2.925, "c": 3.475}, "sites": [["Ti", "1a", 0, 0, 0], ["Ir", "1d", 0.5, 0.5, 0.5]], "relaxed_in": "r²SCAN", "starting_structure": "a measured one from the Crystallography Open Database", "slab": {"atoms": 10, "thickness_A": 14.6, "surface_cell": {"a": 2.93, "b": 3.48, "gamma": 90.0}}}, "values": {"mean_surface_energy_J_per_m2": 2.79, "work_function_eV": [3.8, 4.47], "mean_tensile_surface_stress_averaged_over_directions_N_per_m": 1.3, "outer_atoms_move_out_from_slab_middle_A": [{"Ti": -0.15}, {"Ir": -0.21}]}, "ground_state": {"method": "r²SCAN", "program": "dft", "energy_above_hull_meV_per_atom": 24, "magnetic_order": "none"}, "notes_on_the_results": {"notes": ["Another cut of this face gives 2.73 J/m².", "The remaining notes are on the crystal's structure and ground state.", "The crystal lies 24 meV per atom above another structure of this formula, one from OQMD in space group Cmmm."]}, "run_times": {"this_property": ["The learned potential PET-OMat, first guess at the structure, which DFT may not use (2 atoms): 12 s on 4 vCPUs (Intel Xeon).", "The learned potential PET-OMat, screening and relaxations of candidate slabs, 3 runs (at most 112 atoms): from 18 s (1 face) to 86 s (12 faces) on 16 vCPUs, summing to 2.2 min.", "r²SCAN relaxation in a fixed cell, 4 runs (cell with vacuum): from 19 s (16 atoms, 81 k-points, 5 steps) to 77 s (20 atoms, 78 k-points, 4 steps) on 16 vCPUs (AMD EPYC), summing to 3.3 min.", "r²SCAN single point, 2 runs (cell with vacuum): 19 s (14 atoms, 228 k-points) and 32 s (20 atoms, 152 k-points) on 16 vCPUs (AMD EPYC).", "r²SCAN single point, 6 runs: from 16 s (2 atoms, 6,992 k-points) to 57 s (10 atoms, 304 k-points, cell with vacuum) on 4 vCPUs (AMD EPYC), summing to 3.0 min.", "Together these used 1.9 vCPU-hours.", "These runs were for 4 cuts of its faces together."]}}